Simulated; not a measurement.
{"subject": "A step of wet etching: the Si–H bond of Si(OSiH₃)₃–H, attacked in water by H₂O₂ with H₃O⁺, as an oxidant, with 3 further water molecules", "context": "The cluster is a free molecule that stands for one site of silicon's native oxide, with no lattice to hold it. The etchant is met in acid peroxide baths. Clusters and etchants are crossed systematically, so this needn't be a workable etch, and one step's rate isn't a film's etch rate.", "cluster_smiles": "[SiH3]O[Si:1](O[SiH3])(O[SiH3])[H:2]", "etchant_smiles": "[OH:3][OH:4].[OH3+]", "numbered_atoms": "1 is the centre, 2 leaves it, and 3 or an atom like it attacks, and parts from 4. Protons on N, O, S and halogens are free to move, so the names are of the starting forms.", "total_charge": 1, "method": {"search": "A learned potential (OrbMol-v2), with a correction for the solvent that we fitted to DFT, searched at random for the complexes, intermediates and saddles, with protons passing directly or by way of the other molecules. It kept only paths on which the named etchant breaks the named bond, though a water may bind the centre too, and which leave the cluster's other bonds whole. So an attack by another of the molecules, on another bond or on a capping group may be faster. Most of that search ran on a quicker network that we taught to copy the potential, which then refined the lowest. All structures are closed shells, so no path by way of radicals, or of the solid's own electrons and holes, was searched.", "structures_and_vibrations": "B3LYP-D4 in PySCF, in a C-PCM continuum of water with SMD's radii (but at least 2 Å for metals), then converged the lowest candidates, followed each saddle downhill to both its ends by relaxations in short steps, and gave the vibrations, by differences of its forces. Its basis is def2-SVP on H to F, and def2-TZVP on heavier atoms without the main groups' f functions, with diffuse functions on N, chalcogens and halogens. Every structure, vibration and energy here is from DFT or beyond. ", "energies": "Final energies are single points by PySCF, in the def2-TZVPD basis with density fitting, in SMD's continuum of water at 25 °C, with SMD18's radii for Br and I and at least 2 Å for each metal. Elements past Kr have def2's scalar-relativistic core potentials, and there is no other relativity, no spin–orbit coupling and no counterpoise correction. The second continuum is C-PCM, with 1.2 times the van der Waals radii (1.32 Å for H, and at least 2.4 Å for metals) and no surface tensions. The values in a vacuum are on the same structures. There most ions with two or more negative charges don't bind their last electrons, which only the basis holds in. CCSD(T) is a composite estimate of its basis limit in a vacuum, with ωB97M-V's solvation energy added: Hartree–Fock in quadruple zeta, MP2's correlation extrapolated from triple and quadruple zeta (both by PySCF), and Psi4's DLPNO-CCSD(T) less its local MP2 in triple zeta, with its normal cut-offs, but for a tight one on pairs and looser ones on triples. The bases are jun-cc-pV(n+d)Z for H, B to F and Al to Cl, cc-pwCVnZ for the d block, and aug-cc-pwCVnZ less its highest diffuse shell for the heavier p block, with core potentials from Cu on. The d block's outer cores and the heavier p block's d shells are correlated, and other cores are frozen. On 14 small reactions of ours, the local approximation was 0.014 eV (0.6% of their mean size) from canonical CCSD(T) on average, and at most 0.04 eV (3%), and bound every complex a little too weakly.", "charges_and_bond_orders": "Charges, Wiberg's bond orders (both in intrinsic atomic orbitals) and frontier levels are ωB97M-V's in SMD. Atoms are numbered by their lines in that point's own structure, and angles are in degrees.", "free_energies": "A free energy adds to each method's energy the zero-point and thermal terms of a rigid rotor and harmonic oscillator, with Grimme's free-rotor entropy for soft modes, at 1 mol/L. Each state is the lowest arrangement that was found for it, with no symmetry number or entropy of conformers, so values are for one bond. Changes of conformer and of hydrogen bonds, the moves of protons away from an intermediate's centre or within the reactants' and products' complexes, and a metal's uptake of water are all taken to be fast.", "barriers_and_rates": "The barrier is the largest rise in free energy along the path, from the separate reactants, their complex, or any intermediate that is reached before that rise's top. B3LYP-D4, with estimated thermal terms, judges which minima off the path are so reached. But where such a minimum seemed deep enough to raise the barrier, and its way in lay within about 30 kJ/mol of that top, ωB97M-V at 25 °C settles it for all methods. Every method's barrier is along the path that is lowest by ωB97M-V, which needn't be its own lowest. Rates are Eyring's, with no tunnelling or recrossing. The continuum is that of pure water at 25 °C at every temperature, which is a rough stand-in for a hot or concentrated bath, and its own entropy is counted in the energy. Bringing molecules together costs a gas's entropy here, so a barrier from the separate reactants probably grows too fast with temperature, by roughly 15 kJ/mol in 100 K, and these rates give no reliable activation energy."}, "known_errors": "These calculations missed their check against measurements, in every method. On 31 measured rates of molecules in water, ωB97M-V's barriers are 13 kJ/mol (17%) off on average, which is over a hundredfold in rate. It orders 49 of 53 clearly different pairs of molecules' rates rightly, but its differences are about as far off as the measured ones are large. Against 19 etch rates of Si, Ge and their compounds, each taken as one site's barrier, it's 27 kJ/mol (30%) off, and orders only 16 of 21 clear pairs rightly, so it doesn't predict selectivities. Its 22 activation energies are 30 kJ/mol (51%) too low on average. No molecule tested an oxidation, fluoride's attack on Si, or any bond of Si or Ge but Si–O, and nothing tested HfO₂, ZrO₂, a low-k film or any III–V compound but AlN. For Si–Si and Si–H bonds, ωB97M-V's barriers are 4 kJ/mol (5%) off on average against five etch rates of silicon, in baths with no oxidant. In our oxidations by peroxides, ωB97M-V is on average 14 kJ/mol (about 12% of the barrier) above CCSD(T) at 100 highest saddles whose O–O is over 1.7 Å, by up to 49, but on average level with it at 292 shorter ones. So a barrier with a long O–O is probably too high, and its choice between two mechanisms with unlike O–O lengths is unreliable. The products' complex is the lowest oxidised form that was found, which may lie further steps beyond the last saddle. In our own tests, three new searches in place of the one, with an earlier and less thorough way of following them up, moved 102 barriers by 4 kJ/mol (6%) on average, 13 of them by over 10, and by at most 26. Converging and vibrating the structures again in a triple-zeta basis on every atom moved 21 smaller cases' barriers by 1.2 kJ/mol (1.4%) on average, and by at most 4. The forces leave out the grid's response. Adding it, on a finer grid, moved 34 structures' free energies by 0.3 kJ/mol on average (0.4% of a typical barrier), and by at most 3.", "separate_reactants": {"about": "The zero of every level is the cluster alone at 1 mol/L, and the etchant together with its waters at 1 mol/L, each in the continuum. That leaves out the coming together of H₂O₂ and H₃O⁺ from a dilute bath, whose free energy is +17 kJ/mol by ωB97M-V at 1 mol/L, from three waters round each. The etchant's waters are arranged as in a further search, for forms with fewer hydrogen bonds, whose softer vibrations lower the free energy. ", "cluster": {"centre": "Si3", "centre's_charge": 1.69, "centre's_neighbours": [{"atoms": "Si3–H11", "group": "H, which leaves", "length_ang": 1.463, "bond_order": 0.85, "charge": -0.19}, {"atoms": "Si3–O2", "group": "O(Si)", "length_ang": 1.627, "bond_order": 0.73, "charge": -1.02, "hydrogen_bonds_accepted": 0, "angle_from_the_leaving_atom": 109}, {"atoms": "Si3–O4", "group": "O(Si)", "length_ang": 1.628, "bond_order": 0.73, "charge": -1.02, "hydrogen_bonds_accepted": 0, "angle_from_the_leaving_atom": 109}, {"atoms": "Si3–O6", "group": "O(Si)", "length_ang": 1.628, "bond_order": 0.73, "charge": -1.02, "hydrogen_bonds_accepted": 0, "angle_from_the_leaving_atom": 109}], "highest_filled_eV": -10.949, "lowest_empty_eV": 0.882}, "etchant_with_its_waters": {"molecules": "H₂O₂ + H₃O⁺ + 3 H₂O", "highest_filled_eV": -10.837, "imaginary_modes_counted_as_real_per_cm": ["13i"]}}, "mechanism": "oxidation in several steps", "lowest_path_found": [{"point": "the reactants' complex", "molecules": "Si₄H₁₀O₃ + H₂O₂ + H₃O⁺ + 3 H₂O", "free_energy_at_25_C_kJ_per_mol": {"ωB97M-V": 37.2, "PBE0-D3(BJ)": 33.7, "r²SCAN-D4": 31.4, "LC-ωPBE-D3(BJ)": 37.9, "ωB97M-V in C-PCM": 34.6}, "energy_without_thermal_terms_by_ωB97M-V_kJ_per_mol": -32.0, "centre": "Si3", "centre's_charge": 1.68, "centre's_neighbours": [{"atoms": "Si3–H8", "group": "H, which leaves", "length_ang": 1.468, "bond_order": 0.84, "charge": -0.2}, {"atoms": "Si3–O2", "group": "O(Si)", "length_ang": 1.638, "bond_order": 0.72, "charge": -1.0, "hydrogen_bonds_accepted": 1, "angle_from_the_leaving_atom": 111}, {"atoms": "Si3–O4", "group": "O(Si)", "length_ang": 1.613, "bond_order": 0.76, "charge": -1.01, "hydrogen_bonds_accepted": 0, "angle_from_the_leaving_atom": 111}, {"atoms": "Si3–O6", "group": "O(Si)", "length_ang": 1.638, "bond_order": 0.71, "charge": -1.0, "hydrogen_bonds_accepted": 1, "angle_from_the_leaving_atom": 110}]}, {"point": "saddle 1", "what": "Between the two ends of its descents, Si3–O10 forms, H25 moves from O10 to O14 and H30 moves from O12 to O4.", "unstable_mode_per_cm": "464i", "that_mode_mostly_changes": ["O10–H25", "O14–H25"], "free_energy_at_25_C_kJ_per_mol": {"ωB97M-V": 94.1, "PBE0-D3(BJ)": 90.9, "r²SCAN-D4": 76.9, "LC-ωPBE-D3(BJ)": 93.9, "ωB97M-V in C-PCM": 99.6}, "energy_without_thermal_terms_by_ωB97M-V_kJ_per_mol": 26.3, "centre": "Si3", "centre's_charge": 1.61, "centre's_neighbours": [{"atoms": "Si3–H8", "group": "H, which leaves", "length_ang": 1.477, "bond_order": 0.81, "charge": -0.22}, {"atoms": "Si3–O2", "group": "O(Si)", "length_ang": 1.646, "bond_order": 0.7, "charge": -1.01, "hydrogen_bonds_accepted": 0, "angle_from_the_leaving_atom": 121}, {"atoms": "Si3–O4", "group": "O(Si)", "length_ang": 1.777, "bond_order": 0.51, "charge": -0.97, "hydrogen_bonds_accepted": 1, "angle_from_the_leaving_atom": 91}, {"atoms": "Si3–O6", "group": "O(Si)", "length_ang": 1.641, "bond_order": 0.71, "charge": -1.0, "hydrogen_bonds_accepted": 0, "angle_from_the_leaving_atom": 123}, {"atoms": "Si3–O10", "group": "O(O)", "length_ang": 1.926, "bond_order": 0.39, "charge": -0.44, "hydrogen_bonds_accepted": 1, "angle_from_the_leaving_atom": 78}], "other_changing_bonds": [{"atoms": "O4–H30", "length_ang": 1.42, "bond_order": 0.24}, {"atoms": "O10–H25", "length_ang": 1.262, "bond_order": 0.37}, {"atoms": "O12–H30", "length_ang": 1.07, "bond_order": 0.58}, {"atoms": "O14–H25", "length_ang": 1.17, "bond_order": 0.46}]}, {"point": "intermediate 1", "what": "an adduct", "molecules": "Si₄H₁₂O₅ + H₃O⁺ + 3 H₂O", "free_energy_at_25_C_kJ_per_mol": {"ωB97M-V": 86.3, "PBE0-D3(BJ)": 85.5, "r²SCAN-D4": 79.3, "LC-ωPBE-D3(BJ)": 87.0, "ωB97M-V in C-PCM": 84.2}, "energy_without_thermal_terms_by_ωB97M-V_kJ_per_mol": 12.6, "centre": "Si3", "centre's_charge": 1.61, "centre's_neighbours": [{"atoms": "Si3–H8", "group": "H, which leaves", "length_ang": 1.469, "bond_order": 0.83, "charge": -0.19}, {"atoms": "Si3–O2", "group": "O(Si)", "length_ang": 1.672, "bond_order": 0.66, "charge": -0.99, "hydrogen_bonds_accepted": 1, "angle_from_the_leaving_atom": 119}, {"atoms": "Si3–O4", "group": "OH(Si)", "length_ang": 1.997, "bond_order": 0.32, "charge": -0.85, "hydrogen_bonds_accepted": 0, "angle_from_the_leaving_atom": 85}, {"atoms": "Si3–O6", "group": "O(Si)", "length_ang": 1.638, "bond_order": 0.71, "charge": -1.0, "hydrogen_bonds_accepted": 0, "angle_from_the_leaving_atom": 125}, {"atoms": "Si3–O10", "group": "O(O)", "length_ang": 1.757, "bond_order": 0.57, "charge": -0.52, "hydrogen_bonds_accepted": 1, "angle_from_the_leaving_atom": 88}]}, {"point": "saddle 2", "what": "Between the two ends of its descents, H8–O10 forms, Si3–H8 breaks, O9–O10 breaks, H29 moves from O12 to O9 and H30 moves from O4 to O11.", "unstable_mode_per_cm": "480i", "that_mode_mostly_changes": ["H8–O10", "O9–O10"], "free_energy_at_25_C_kJ_per_mol": {"ωB97M-V": 129.6, "PBE0-D3(BJ)": 115.1, "r²SCAN-D4": 84.2, "LC-ωPBE-D3(BJ)": 142.2, "ωB97M-V in C-PCM": 132.0}, "energy_without_thermal_terms_by_ωB97M-V_kJ_per_mol": 72.8, "centre": "Si3", "centre's_charge": 1.68, "centre's_neighbours": [{"atoms": "Si3–H8", "group": "H, which leaves", "length_ang": 1.566, "bond_order": 0.59, "charge": -0.22}, {"atoms": "Si3–O2", "group": "O(Si)", "length_ang": 1.664, "bond_order": 0.66, "charge": -1.02, "hydrogen_bonds_accepted": 0, "angle_from_the_leaving_atom": 96}, {"atoms": "Si3–O4", "group": "O(Si)", "length_ang": 1.731, "bond_order": 0.55, "charge": -0.97, "hydrogen_bonds_accepted": 1, "angle_from_the_leaving_atom": 163}, {"atoms": "Si3–O6", "group": "O(Si)", "length_ang": 1.662, "bond_order": 0.67, "charge": -1.02, "hydrogen_bonds_accepted": 0, "angle_from_the_leaving_atom": 95}, {"atoms": "Si3–O10", "group": "O(O)", "length_ang": 1.724, "bond_order": 0.63, "charge": -0.52, "hydrogen_bonds_accepted": 0, "angle_from_the_leaving_atom": 68}], "other_changing_bonds": [{"atoms": "O4–H30", "length_ang": 1.458, "bond_order": 0.21}, {"atoms": "H8–O10", "length_ang": 1.836, "bond_order": 0.15}, {"atoms": "O9–O10", "length_ang": 1.602, "bond_order": 0.78}, {"atoms": "O9–H29", "length_ang": 1.047, "bond_order": 0.61}, {"atoms": "O11–H30", "length_ang": 1.051, "bond_order": 0.61}, {"atoms": "O12–H29", "length_ang": 1.472, "bond_order": 0.22}], "other_imaginary_modes_counted_as_real_per_cm": ["34i"]}, {"point": "the products' complex", "molecules": "Si₄H₁₀O₄ + H₃O⁺ + 4 H₂O", "free_energy_at_25_C_kJ_per_mol": {"ωB97M-V": -431.2, "PBE0-D3(BJ)": -433.9, "r²SCAN-D4": -436.6, "LC-ωPBE-D3(BJ)": -434.4, "ωB97M-V in C-PCM": -432.4}, "energy_without_thermal_terms_by_ωB97M-V_kJ_per_mol": -502.0, "centre": "Si3", "centre's_charge": 1.95, "centre's_neighbours": [{"atoms": "Si3–H8", "group": "H(O), which leaves", "length_ang": 4.122, "bond_order": 0, "charge": 0.42}, {"atoms": "Si3–O2", "group": "O(Si)", "length_ang": 1.618, "bond_order": 0.74, "charge": -1.01, "hydrogen_bonds_accepted": 0}, {"atoms": "Si3–O4", "group": "O(Si)", "length_ang": 1.607, "bond_order": 0.75, "charge": -1.01, "hydrogen_bonds_accepted": 0}, {"atoms": "Si3–O6", "group": "O(Si)", "length_ang": 1.639, "bond_order": 0.7, "charge": -1.01, "hydrogen_bonds_accepted": 1}, {"atoms": "Si3–O10", "group": "OH", "length_ang": 1.629, "bond_order": 0.76, "charge": -0.89, "hydrogen_bonds_accepted": 1}], "imaginary_modes_counted_as_real_per_cm": ["10i"]}], "barrier": {"at_25_C_kJ_per_mol": {"ωB97M-V": 129.6, "PBE0-D3(BJ)": 115.1, "r²SCAN-D4": 84.2, "LC-ωPBE-D3(BJ)": 142.2, "ωB97M-V in C-PCM": 132.0}, "range_over_the_methods_kJ_per_mol": 58.0, "that_range_as_percent_of_ωB97M-V's_barrier": 45, "by_ωB97M-V_it_runs": "from the separate reactants to saddle 2", "its_parts_by_ωB97M-V_kJ_per_mol": {"energy_in_a_vacuum": 39.7, "the_continuum": 33.1, "zero_point_energy": -1.9, "thermal_enthalpy": -2.0, "minus_T_times_entropy": 60.6}, "the_same_rise_by_the_structures'_B3LYP-D4_kJ_per_mol": 122.9}, "rates": [{"celsius": 25, "barrier_by_ωB97M-V_kJ_per_mol": 129.6, "log10_of_the_rate_per_second_with_1_mol_per_L_of_etchant_with_its_parts_together": {"ωB97M-V": -9.9, "PBE0-D3(BJ)": -7.4, "r²SCAN-D4": -2.0, "LC-ωPBE-D3(BJ)": -12.1, "ωB97M-V in C-PCM": -10.3}}, {"celsius": 80, "barrier_by_ωB97M-V_kJ_per_mol": 140.9, "log10_of_the_rate_per_second_with_1_mol_per_L_of_etchant_with_its_parts_together": {"ωB97M-V": -8.0, "PBE0-D3(BJ)": -5.8, "r²SCAN-D4": -1.3, "LC-ωPBE-D3(BJ)": -9.8, "ωB97M-V in C-PCM": -8.3}}], "another_path": {"mechanism": "oxidation in one step", "points": ["the reactants' complex", {"point": "saddle 3", "what": "Between the two ends of its descents, Si3–O10 forms, H8–O10 forms, Si3–H8 breaks, O9–O10 breaks, H30 moves from O10 to O14 and H31 moves from O11 to O9.", "unstable_mode_per_cm": "553i", "that_mode_mostly_changes": ["H8–O10", "O9–O10"], "free_energy_at_25_C_kJ_per_mol": {"ωB97M-V": 137.9, "PBE0-D3(BJ)": 126.6, "r²SCAN-D4": 92.5, "LC-ωPBE-D3(BJ)": 158.1, "ωB97M-V in C-PCM": 146.5}, "energy_without_thermal_terms_by_ωB97M-V_kJ_per_mol": 66.9, "centre": "Si3", "centre's_charge": 1.7, "centre's_neighbours": [{"atoms": "Si3–H8", "group": "H, which leaves", "length_ang": 1.549, "bond_order": 0.6, "charge": -0.16}, {"atoms": "Si3–O2", "group": "O(Si)", "length_ang": 1.694, "bond_order": 0.61, "charge": -1.03, "hydrogen_bonds_accepted": 0, "angle_from_the_leaving_atom": 92}, {"atoms": "Si3–O4", "group": "O(Si)", "length_ang": 1.65, "bond_order": 0.69, "charge": -1.01, "hydrogen_bonds_accepted": 0, "angle_from_the_leaving_atom": 123}, {"atoms": "Si3–O6", "group": "O(Si)", "length_ang": 1.657, "bond_order": 0.68, "charge": -1.02, "hydrogen_bonds_accepted": 0, "angle_from_the_leaving_atom": 121}, {"atoms": "Si3–O10", "group": "O(O)", "length_ang": 1.798, "bond_order": 0.5, "charge": -0.48, "hydrogen_bonds_accepted": 1, "angle_from_the_leaving_atom": 63}], "other_changing_bonds": [{"atoms": "H8–O10", "length_ang": 1.758, "bond_order": 0.18}, {"atoms": "O9–O10", "length_ang": 1.648, "bond_order": 0.72}, {"atoms": "O9–H31", "length_ang": 1.047, "bond_order": 0.61}, {"atoms": "O11–H31", "length_ang": 1.476, "bond_order": 0.22}]}, "the products' complex"], "barrier_at_25_C_kJ_per_mol": {"ωB97M-V": 137.9, "PBE0-D3(BJ)": 126.6, "r²SCAN-D4": 92.5, "LC-ωPBE-D3(BJ)": 158.1, "ωB97M-V in C-PCM": 146.5}}, "a_third_path": {"mechanism": "oxidation in several steps", "points": ["the reactants' complex", {"point": "saddle 4", "what": "Between the two ends of its descents, Si3–O10 forms and H25 moves from O10 to O14.", "unstable_mode_per_cm": "416i", "that_mode_mostly_changes": ["O10–H25", "O14–H25"], "free_energy_at_25_C_kJ_per_mol": {"ωB97M-V": 90.7, "PBE0-D3(BJ)": 88.1, "r²SCAN-D4": 78.9, "LC-ωPBE-D3(BJ)": 91.1, "ωB97M-V in C-PCM": 97.2}, "energy_without_thermal_terms_by_ωB97M-V_kJ_per_mol": 25.0, "note": "By ωB97M-V, with the thermal terms, it lies under a neighbouring minimum, and so is no barrier from that side.", "centre": "Si3", "centre's_charge": 1.61, "centre's_neighbours": [{"atoms": "Si3–H8", "group": "H, which leaves", "length_ang": 1.472, "bond_order": 0.83, "charge": -0.21}, {"atoms": "Si3–O2", "group": "O(Si)", "length_ang": 1.717, "bond_order": 0.58, "charge": -1.02, "hydrogen_bonds_accepted": 0, "angle_from_the_leaving_atom": 97}, {"atoms": "Si3–O4", "group": "O(Si)", "length_ang": 1.697, "bond_order": 0.64, "charge": -0.98, "hydrogen_bonds_accepted": 1, "angle_from_the_leaving_atom": 118}, {"atoms": "Si3–O6", "group": "O(Si)", "length_ang": 1.656, "bond_order": 0.69, "charge": -1.01, "hydrogen_bonds_accepted": 0, "angle_from_the_leaving_atom": 125}, {"atoms": "Si3–O10", "group": "O(O)", "length_ang": 1.975, "bond_order": 0.36, "charge": -0.43, "hydrogen_bonds_accepted": 1, "angle_from_the_leaving_atom": 84}], "other_changing_bonds": [{"atoms": "O10–H25", "length_ang": 1.249, "bond_order": 0.38}, {"atoms": "O14–H25", "length_ang": 1.172, "bond_order": 0.46}]}, {"point": "intermediate 2", "what": "an adduct", "molecules": "Si₄H₁₁O₅⁻ + 2 H₃O⁺ + 2 H₂O", "free_energy_at_25_C_kJ_per_mol": {"ωB97M-V": 97.2, "PBE0-D3(BJ)": 94.5, "r²SCAN-D4": 86.1, "LC-ωPBE-D3(BJ)": 98.2, "ωB97M-V in C-PCM": 105.8}, "energy_without_thermal_terms_by_ωB97M-V_kJ_per_mol": 21.9, "centre": "Si3", "centre's_charge": 1.61, "centre's_neighbours": [{"atoms": "Si3–H8", "group": "H, which leaves", "length_ang": 1.478, "bond_order": 0.82, "charge": -0.23}, {"atoms": "Si3–O2", "group": "O(Si)", "length_ang": 1.74, "bond_order": 0.55, "charge": -1.02, "hydrogen_bonds_accepted": 0, "angle_from_the_leaving_atom": 94}, {"atoms": "Si3–O4", "group": "O(Si)", "length_ang": 1.706, "bond_order": 0.62, "charge": -0.97, "hydrogen_bonds_accepted": 1, "angle_from_the_leaving_atom": 118}, {"atoms": "Si3–O6", "group": "O(Si)", "length_ang": 1.665, "bond_order": 0.68, "charge": -1.01, "hydrogen_bonds_accepted": 0, "angle_from_the_leaving_atom": 127}, {"atoms": "Si3–O10", "group": "O(O)", "length_ang": 1.883, "bond_order": 0.43, "charge": -0.48, "hydrogen_bonds_accepted": 1, "angle_from_the_leaving_atom": 87}]}, {"point": "saddle 5", "what": "Between the two ends of its descents, H8–O10 forms, Si3–H8 breaks, O9–O10 breaks and H29 moves from O12 to O9.", "unstable_mode_per_cm": "653i", "that_mode_mostly_changes": ["H8–O10", "O9–H29", "O9–O10", "O12–H29"], "free_energy_at_25_C_kJ_per_mol": {"ωB97M-V": 147.1, "PBE0-D3(BJ)": 126.6, "r²SCAN-D4": 89.1, "LC-ωPBE-D3(BJ)": 164.0, "ωB97M-V in C-PCM": 160.7}, "energy_without_thermal_terms_by_ωB97M-V_kJ_per_mol": 74.1, "centre": "Si3", "centre's_charge": 1.69, "centre's_neighbours": [{"atoms": "Si3–H8", "group": "H, which leaves", "length_ang": 1.579, "bond_order": 0.55, "charge": -0.19}, {"atoms": "Si3–O2", "group": "O(Si)", "length_ang": 1.674, "bond_order": 0.63, "charge": -1.01, "hydrogen_bonds_accepted": 1, "angle_from_the_leaving_atom": 94}, {"atoms": "Si3–O4", "group": "O(Si)", "length_ang": 1.724, "bond_order": 0.57, "charge": -0.98, "hydrogen_bonds_accepted": 1, "angle_from_the_leaving_atom": 162}, {"atoms": "Si3–O6", "group": "O(Si)", "length_ang": 1.662, "bond_order": 0.66, "charge": -1.02, "hydrogen_bonds_accepted": 0, "angle_from_the_leaving_atom": 95}, {"atoms": "Si3–O10", "group": "O(O)", "length_ang": 1.699, "bond_order": 0.68, "charge": -0.54, "hydrogen_bonds_accepted": 0, "angle_from_the_leaving_atom": 65}], "other_changing_bonds": [{"atoms": "H8–O10", "length_ang": 1.763, "bond_order": 0.19}, {"atoms": "O9–O10", "length_ang": 1.662, "bond_order": 0.73}, {"atoms": "O9–H29", "length_ang": 1.34, "bond_order": 0.31}, {"atoms": "O12–H29", "length_ang": 1.107, "bond_order": 0.53}]}, "the products' complex"], "barrier_at_25_C_kJ_per_mol": {"ωB97M-V": 147.1, "PBE0-D3(BJ)": 126.6, "r²SCAN-D4": 89.1, "LC-ωPBE-D3(BJ)": 164.0, "ωB97M-V in C-PCM": 160.7}}, "net_reaction": {"about": "That bond's reaction with the neutral reagent, between separate molecules in the continuum with no explicit water, each at 1 mol/L but for water, which is pure. The path's own products may differ from these, as by taking up water. Against eight measured equilibria, ωB97M-V's net reactions are 28 kJ/mol (109%) too favourable for the four in which HF replaces a borate's OH, and 6 (47%) off on average for the rest.", "smiles": "OO + [SiH3]O[SiH](O[SiH3])O[SiH3] >> O + O[Si](O[SiH3])(O[SiH3])O[SiH3]", "free_energy_at_25_C_kJ_per_mol": {"ωB97M-V": -442.8, "PBE0-D3(BJ)": -436.6, "r²SCAN-D4": -441.3, "LC-ωPBE-D3(BJ)": -443.6, "CCSD(T)": -454.7, "ωB97M-V in C-PCM": -440.8}, "energy_without_thermal_terms_by_ωB97M-V_kJ_per_mol": -461.3}, "starts_in_the_search": 6935, "series": ["Si–H, with SiH₃ or OSiH₃ on the centre, in which what changes is the number of OSiH₃ groups on the centre", "Si(OSiH₃)₃–H with each etchant"], "structures_ang": {"the separate cluster": ["Si 1.276 -0.475 -2.249", "O 0.045 0.480 -1.705", "Si -1.075 0.769 -0.561", "O -0.399 1.595 0.669", "Si 0.950 1.862 1.581", "O -1.669 -0.642 -0.009", "Si -1.509 -1.902 1.044", "H 1.302 -1.741 -1.478", "H 2.558 0.246 -2.074", "H 1.051 -0.760 -3.684", "H -2.163 1.560 -1.137", "H 2.108 1.162 0.973", "H 0.714 1.347 2.949", "H 1.207 3.319 1.628", "H -1.102 -3.111 0.291", "H -2.815 -2.134 1.702", "H -0.480 -1.574 2.061"], "the reactants' complex": ["Si 2.047 -1.629 -2.712", "O 1.762 -0.944 -1.218", "Si 1.149 -1.357 0.243", "O 1.208 -0.042 1.175", "Si 1.814 0.856 2.418", "O -0.410 -1.798 -0.001", "Si -1.585 -2.769 0.672", "H 1.903 -2.470 0.833", "O 1.438 1.831 -1.597", "O 0.628 1.559 -2.754", "O -2.056 1.654 0.430", "O 0.018 3.099 0.371", "O -1.963 0.106 2.498", "O -1.523 0.224 -1.672", "H 2.680 -2.953 -2.516", "H 2.954 -0.720 -3.441", "H 0.764 -1.785 -3.433", "H 2.617 -0.019 3.305", "H 2.667 1.932 1.869", "H 0.682 1.434 3.177", "H -1.259 -3.037 2.090", "H -1.625 -4.041 -0.085", "H -2.877 -2.064 0.544", "H 1.758 0.936 -1.339", "H -1.940 1.076 -0.394", "H -0.182 1.127 -2.374", "H -2.023 1.048 1.251", "H 0.556 2.688 -0.350", "H -1.225 2.281 0.448", "H -0.161 4.007 0.082", "H -1.548 0.552 3.254", "H -2.846 -0.148 2.809", "H -1.192 -0.616 -1.293", "H -2.231 -0.017 -2.291"], "saddle 1": ["Si 0.489 -0.566 2.249", "O 0.387 -0.321 0.636", "Si -0.526 -0.305 -0.735", "O -2.091 -0.439 0.097", "Si -3.039 -1.785 0.319", "O -0.657 -1.752 -1.496", "Si 0.113 -3.019 -2.203", "H -0.947 0.966 -1.359", "O 2.191 -0.674 -1.509", "O 1.049 0.190 -1.726", "O 3.593 0.826 0.500", "O -2.544 1.766 1.154", "O -0.255 3.012 1.037", "O 1.772 2.277 -0.715", "H -0.776 -1.119 2.793", "H 1.593 -1.518 2.522", "H 0.778 0.726 2.919", "H -3.673 -2.200 -0.954", "H -4.092 -1.401 1.290", "H -2.246 -2.910 0.866", "H 1.074 -3.639 -1.261", "H -0.927 -4.013 -2.562", "H 0.819 -2.594 -3.435", "H 2.591 -0.703 -2.397", "H 1.406 1.303 -1.250", "H -3.206 2.261 0.637", "H 4.530 1.001 0.321", "H 2.528 1.928 -0.151", "H -1.665 2.287 1.112", "H -2.406 0.807 0.700", "H 0.151 2.935 1.918", "H -0.405 3.966 0.916", "H 3.330 0.133 -0.140", "H 1.059 2.573 -0.092"], "intermediate 1": ["Si -0.352 -1.501 1.983", "O 0.408 -0.607 0.794", "Si 0.059 -0.337 -0.819", "O -1.827 0.044 -0.283", "Si -3.201 -0.718 -0.898", "O -0.589 -1.625 -1.595", "Si -0.256 -3.011 -2.423", "H 0.057 1.042 -1.326", "O 2.301 -1.770 -1.116", "O 1.717 -0.472 -1.387", "O 2.138 1.281 1.618", "O -2.025 2.162 1.122", "O 0.488 3.283 1.621", "O 3.559 1.294 -0.455", "H -1.034 -2.661 1.369", "H 0.710 -1.953 2.908", "H -1.326 -0.657 2.708", "H -4.344 0.026 -0.321", "H -3.231 -2.126 -0.456", "H -3.221 -0.620 -2.372", "H 0.201 -4.068 -1.492", "H -1.525 -3.434 -3.061", "H 0.763 -2.774 -3.471", "H 2.597 -1.686 -0.190", "H 3.573 2.139 -0.932", "H -2.553 2.850 0.689", "H 1.536 0.516 1.392", "H 1.535 2.102 1.644", "H -1.145 2.572 1.290", "H -1.936 0.909 0.267", "H 0.490 3.799 2.445", "H 0.701 3.923 0.920", "H 2.951 0.702 -0.967", "H 2.781 1.374 0.793"], "saddle 2": ["Si 3.530 -1.596 1.294", "O 2.526 -0.591 0.461", "Si 0.941 -0.105 0.596", "O 0.859 0.529 -1.013", "Si 1.570 -0.087 -2.385", "O 0.717 1.385 1.296", "Si 0.356 1.913 2.813", "H 0.646 -0.911 1.906", "O -1.040 -1.396 -1.039", "O -0.335 -1.247 0.391", "O -0.486 2.629 -1.289", "O -3.247 -0.282 -0.557", "O -2.670 2.365 0.021", "O -1.370 -3.935 -1.165", "H 3.719 -1.115 2.686", "H 2.980 -2.974 1.331", "H 4.835 -1.603 0.593", "H 1.659 -1.562 -2.320", "H 2.927 0.483 -2.555", "H 0.723 0.323 -3.529", "H 1.313 1.370 3.809", "H 0.443 3.392 2.800", "H -1.020 1.505 3.193", "H -1.178 -2.413 -1.073", "H -1.773 -4.291 -0.355", "H -3.849 -0.300 -1.318", "H 0.026 3.383 -0.944", "H -2.592 2.501 0.981", "H -1.969 -0.945 -0.865", "H 0.084 1.757 -1.151", "H -3.358 2.986 -0.273", "H -3.095 0.672 -0.359", "H -0.520 -4.398 -1.244", "H -1.351 2.557 -0.737"], "the products' complex": ["Si 2.451 -2.331 2.677", "O 1.615 -1.663 1.421", "Si 0.869 -0.396 0.748", "O 1.260 0.963 1.513", "Si 1.658 2.544 1.730", "O -0.747 -0.634 0.876", "Si -1.807 -1.914 0.992", "H 1.264 2.857 -1.753", "O -1.704 1.948 -1.757", "O 1.292 -0.243 -0.818", "O 0.056 -1.915 -2.508", "O -2.277 -0.444 -2.442", "O 0.819 2.101 -2.169", "O -2.146 1.846 0.779", "H 1.505 -3.048 3.563", "H 3.144 -1.264 3.438", "H 3.439 -3.282 2.119", "H 2.262 3.082 0.488", "H 2.626 2.631 2.847", "H 0.430 3.305 2.060", "H -1.664 -2.550 2.321", "H -3.167 -1.361 0.828", "H -1.508 -2.900 -0.072", "H -1.939 0.991 -2.065", "H -0.694 2.072 -1.913", "H -0.070 -2.802 -2.133", "H 0.904 -0.887 -1.470", "H 0.474 -2.057 -3.372", "H -2.733 -0.509 -3.295", "H -1.463 -0.997 -2.529", "H -1.870 1.976 -0.748", "H 1.125 1.304 -1.674", "H -1.746 2.550 1.314", "H -1.657 1.029 1.006"], "saddle 3": ["Si -3.848 -0.474 -2.504", "O -2.597 -0.989 -1.575", "Si -1.314 -0.235 -0.766", "O -1.611 1.313 -1.256", "Si -1.226 2.896 -1.072", "O -0.052 -0.926 -1.587", "Si 0.078 -1.866 -2.932", "H -1.778 -0.780 0.607", "O 1.027 1.120 0.428", "O -0.314 0.192 0.666", "O 1.382 1.899 2.800", "O 1.690 -0.531 4.133", "O 2.814 -0.860 0.136", "O 1.041 -1.658 1.904", "H -4.731 0.459 -1.756", "H -3.370 0.211 -3.732", "H -4.638 -1.666 -2.899", "H -1.129 3.265 0.361", "H -2.307 3.693 -1.702", "H 0.056 3.206 -1.749", "H -0.587 -1.234 -4.098", "H 1.525 -2.015 -3.218", "H -0.513 -3.208 -2.704", "H 2.573 -0.761 4.466", "H 3.735 -0.679 0.386", "H 1.548 1.101 3.353", "H 2.163 2.465 2.910", "H 1.738 0.440 0.231", "H 1.081 -0.694 4.873", "H 0.370 -1.010 1.500", "H 1.201 1.463 1.402", "H 2.853 -1.315 -0.721", "H 1.837 -1.549 1.298", "H 1.303 -1.275 2.815"], "saddle 4": ["Si 0.174 4.002 -1.564", "O 0.206 2.425 -1.142", "Si 0.252 1.394 0.231", "O -1.141 0.539 -0.225", "Si -1.931 0.686 -1.699", "O 1.671 0.637 -0.165", "Si 2.680 0.695 -1.468", "H 0.110 2.454 1.242", "O -0.569 0.453 2.817", "O 0.429 0.218 1.808", "O -2.435 -0.816 1.545", "O 2.103 -2.734 -0.587", "O -1.759 -3.296 1.307", "O 0.722 -2.174 1.592", "H -0.739 4.179 -2.721", "H 1.530 4.468 -1.954", "H -0.307 4.844 -0.436", "H -2.998 -0.341 -1.636", "H -2.551 2.018 -1.856", "H -1.025 0.384 -2.826", "H 3.226 2.060 -1.661", "H 3.798 -0.236 -1.186", "H 1.985 0.262 -2.704", "H -0.065 0.375 3.647", "H 0.547 -1.018 1.679", "H 3.044 -2.513 -0.498", "H -1.890 -0.488 2.318", "H -2.251 -1.815 1.449", "H 2.089 -3.687 -0.770", "H -1.971 -0.342 0.766", "H -1.972 -3.710 0.454", "H -2.080 -3.909 1.989", "H -0.145 -2.639 1.484", "H 1.262 -2.376 0.768"], "intermediate 2": ["Si 0.246 3.928 -1.646", "O 0.153 2.351 -1.239", "Si 0.208 1.342 0.177", "O -1.317 0.665 -0.173", "Si -2.249 1.011 -1.525", "O 1.503 0.449 -0.370", "Si 2.315 0.436 -1.804", "H 0.255 2.477 1.123", "O -0.545 0.542 2.729", "O 0.396 0.226 1.681", "O -2.412 -0.843 1.568", "O 2.653 -3.016 0.123", "O -1.613 -3.274 1.098", "O 0.770 -2.232 1.711", "H -0.464 4.134 -2.933", "H 1.660 4.356 -1.812", "H -0.381 4.792 -0.610", "H -3.449 0.156 -1.355", "H -2.672 2.428 -1.555", "H -1.561 0.633 -2.777", "H 3.038 1.706 -2.042", "H 3.310 -0.664 -1.698", "H 1.416 0.148 -2.946", "H 0.009 0.523 3.530", "H 0.599 -1.184 1.664", "H 3.047 -2.321 -0.431", "H -1.852 -0.520 2.329", "H -2.173 -1.814 1.396", "H 3.398 -3.391 0.620", "H -2.019 -0.288 0.792", "H -1.953 -3.980 1.674", "H -1.762 -3.577 0.187", "H -0.070 -2.700 1.442", "H 1.516 -2.501 1.070"], "saddle 5": ["Si 0.968 2.059 2.327", "O 0.119 0.778 1.712", "Si 0.574 -0.705 1.081", "O 0.782 -0.143 -0.535", "Si 1.682 -0.849 -1.740", "O 2.184 -1.027 1.339", "Si 3.086 -1.895 2.411", "H 0.057 -1.518 2.332", "O -1.074 -2.131 -0.836", "O -0.591 -1.893 0.736", "O -0.584 1.921 -1.252", "O -2.844 -0.474 -1.158", "O -2.348 1.464 0.616", "O -1.885 0.903 -3.272", "H -0.011 3.127 2.631", "H 1.676 1.653 3.564", "H 1.957 2.547 1.336", "H 1.884 -2.292 -1.483", "H 3.003 -0.180 -1.829", "H 0.955 -0.649 -3.016", "H 2.722 -3.333 2.353", "H 4.507 -1.727 2.033", "H 2.878 -1.399 3.794", "H -1.466 -3.013 -0.713", "H -1.335 0.384 -3.883", "H -2.601 -0.002 -2.002", "H -1.317 1.957 -0.558", "H -1.673 1.216 1.285", "H -2.062 -1.242 -0.998", "H 0.001 1.125 -0.961", "H -2.995 2.040 1.053", "H -2.758 0.208 -0.431", "H -2.454 1.460 -3.830", "H -1.038 1.631 -2.109"]}, "run_times": ["search by a learned potential (OrbMol-v2) plus a model of solvation (34 atoms): 721 s on 32 vCPUs (AMD EPYC).", "convergence of saddles, with the descents to their ends, by B3LYP-D4 in C-PCM water, in PySCF, 5 runs (34 atoms): 636 to 1,659 s each on 16 vCPUs (AMD EPYC, Intel Xeon).", "relaxation of the lowest candidates by B3LYP-D4 in C-PCM water, in PySCF, 4 runs (34 atoms): 636 to 1,201 s each on 16 vCPUs (AMD EPYC).", "vibrations by B3LYP-D4 in C-PCM water, in PySCF, 9 runs (34 atoms): 1,011 to 1,485 s each on 32 vCPUs (AMD EPYC, Intel Xeon).", "def2-TZVPD single points in PySCF, in four functionals in SMD water, and in ωB97M-V also in C-PCM and a vacuum, 9 runs (34 atoms): 869 to 1,128 s each on 8 vCPUs (AMD EPYC, Intel Xeon).", "search by a learned potential (OrbMol-v2) plus a model of solvation, 3 runs (17 to 18 atoms): 213 to 549 s each on 16 vCPUs (AMD EPYC).", "relaxation of the lowest candidates by B3LYP-D4 in C-PCM water, in PySCF, 2 runs (17 to 18 atoms): 175 to 395 s each on 8 vCPUs (AMD EPYC).", "vibrations by B3LYP-D4 in C-PCM water, in PySCF, 3 runs (17 to 18 atoms): 191 to 315 s each on 16 vCPUs (AMD EPYC).", "relaxation of the lowest candidates by B3LYP-D4 in C-PCM water, in PySCF, 3 runs (3 to 17 atoms): 17 to 216 s each on 4 vCPUs (AMD EPYC).", "search by a learned potential (OrbMol-v2) plus a model of solvation, 2 runs (3 to 4 atoms): 10 to 60 s each on 4 vCPUs (AMD EPYC).", "vibrations by B3LYP-D4 in C-PCM water, in PySCF, 2 runs (3 to 4 atoms): 7 to 13 s each on 4 vCPUs (AMD EPYC).", "def2-TZVPD single points in PySCF, in four functionals in SMD water, and in ωB97M-V also in C-PCM and a vacuum, 5 runs (3 to 18 atoms): 18 to 286 s each on 4 vCPUs (AMD EPYC)."]}